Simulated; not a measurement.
{"formula": "Cd4ZnS5", "space_group": "R3m", "property": "point defect", "of": {"defect": "Cr on Zn's site"}, "method": {"name": "r²SCAN supercell at one k-point, searched from several starting structures in PBEsol, corrected for its size, and set against HSE06's band edges", "program": "VASP 6.6.1, with our DFT code for the band edges and the permittivity, and pydefect 0.10.1 for the correction", "known_error": "Twenty-nine levels of Ti to Cu, nearly all in tetrahedral semiconductors, were 0.2 eV from measured ones on average, but both in gaps of over 3.5 eV were 0.8 too high; formation energies were 0.5 eV off for Schottky and Frenkel pairs, nearly all in halides, and a like calculation of neutral oxygen vacancies was 0.8 eV off."}, "notes": ["Charges from +4 to −2 were calculated, in a supercell of 70 atoms whose images lie 10.8 Å apart. There, at one mean-value k-point, away from Γ, VASP relaxed 42 defect structures with PBEsol, and then, with r²SCAN, the best at each charge that the defect held. A relaxation stops, often at its first step in the second functional, once it is predicted to gain under 4 meV more in the first or 8 meV in the second, and that gain is counted. One that runs out of steps may have up to 50 meV left. The size correction (after Kumagai and Oba) uses a static permittivity of 8.9 to 9.4 by axis.", "The remaining notes are on the crystal's structure and ground state.", "The gap in r²SCAN is typically 20 to 30% too narrow, by our tests."], "caution": "Some of these results are doubtful; see the notes after them.", "values": {"host_band_gap_eV": 2.2, "stable_charges": [2, 1, 0], "further_charges_may_be_stable": true, "transition_levels": [{"charges": "+2/+1", "above_valence_band_eV": 0.13, "below_conduction_band_eV": 2.07}, {"charges": "+1/0", "above_valence_band_eV": 0.94, "below_conduction_band_eV": 1.26}], "formation_energy_with_fermi_level_at_valence_band_top_eV": {"+2": -0.44, "+1": -0.31, "0": 0.63, "-1": 3.18}, "formation_energy_with_fermi_level_in_mid_gap_eV": 0.63, "growth_for_these_energies": {"favours_the_defect": "most", "chemical_potentials_from_elements_at_0_K_eV": {"Cr": -0.34, "Zn": -0.34}, "in_equilibrium_with": ["the phases into which the crystal would decompose, in its place", "elemental Cd", "solid CdS from the Materials Project", "solid ZnS from the Materials Project", "solid ZnCr₂S₄ from the Materials Project"]}, "unpaired_electrons": {"+2": 2, "+1": 3, "0": 4}, "capture_of_a_carrier": {"charge_before": 1, "captures": "electron", "zero_phonon_line_eV": 1.26, "relaxation_energy_eV": 0.47, "mean_phonon_energy_meV": 30, "huang_rhys_factor": 15.9, "classical_barrier_to_nonradiative_capture_eV": 0.32, "emission_peak_if_radiative_eV": 0.78, "emission_width_at_300_K_eV": 0.39}}, "structure": {"cell": {"a": 4.078, "c": 50.371}, "sites": [["Cd", "3a", 0, 0, 0], ["Cd", "3a", 0, 0, 0.1963], ["Cd", "3a", 0, 0, 0.4019], ["Cd", "3a", 0, 0, 0.5981], ["Zn", "3a", 0, 0, 0.7988], ["S", "3a", 0, 0, 0.0503], ["S", "3a", 0, 0, 0.2465], ["S", "3a", 0, 0, 0.4524], ["S", "3a", 0, 0, 0.6484], ["S", "3a", 0, 0, 0.8449]], "relaxed_in": "r²SCAN", "starting_structure": "a calculated one from the Alexandria database"}, "ground_state": {"method": "r²SCAN", "program": "our DFT code", "energy_above_hull_meV_per_atom": 24, "magnetic_order": "none"}, "notes_on_the_results": {"notes": ["Aligned by the mean electrostatic potential, HSE06's valence-band top lies 0.39 eV below r²SCAN's, and its conduction-band bottom 0.20 eV above r²SCAN's, whose gap is 1.61 eV with the supercell's settings. Unless it is said below, a deep level stays put while those edges move, so its depth changes by that edge's shift.", "No negative state was found to be stable in the gap (though the crossing (0/−1) lies only 0.35 eV inside the conduction band).", "At a charge of +2, with two unpaired electrons and 85% of the atoms' spin on one Cr, it has 4 S at 2.19 to 2.27 Å, where Zn had 4 S at 2.33 to 2.44 Å. At a charge of +1, with three unpaired electrons and 91% of the atoms' spin on one Cr, it has 4 S at 2.28 to 2.40 Å, where Zn had 4 S at 2.33 to 2.44 Å. At a charge of 0, with four unpaired electrons and 95% of the atoms' spin on one Cr, it has 4 S at 2.34 to 2.50 Å, where Zn had 4 S at 2.33 to 2.44 Å.", "These energies put the crystal 24 meV per atom above its competing phases of other formulas, which is within the functional's error, so it is taken as level with them, which narrows the chemical potentials' range or fixes them.", "At a charge of +1 the defect can capture an electron from the conduction-band bottom, which frees 1.26 eV. The atoms then move, by 2.7 amu^½ Å in mass-weighted distance, and give 0.47 eV to phonons, so the emission peaks at 0.78 eV. Of that relaxation, 0.11 eV is the correction for the cell's size, mostly for the ions' polarisation beyond it. The motion and its forces are only those within the cell. By the forces that set off that motion, the phonons' mean energy is 30 meV, and so the Huang–Rhys factor is 16. That makes the band 0.28 eV wide at half its height in the cold, and 0.39 eV at 300 K. The two states' parabolas cross 0.32 eV up, which is the classical barrier to capture without light. Any error in HSE06's gap passes into these energies. Stiff modes rule the phonons' mean energy, so the Huang–Rhys factor is a lower bound. This isn't the light of a transition within Cr's own d or f shells, which wasn't calculated. In our tests in GaN, this method's emission peaks were 0.15 to 0.9 eV too low.", "At a charge of +2 and 0 at least one starting structure didn't settle, or rearranged the whole cell, and is left out. Where Cr has a partly filled d or f shell, its levels are less sure, since r²SCAN misplaces such a shell. At a charge of +4 a state with two unpaired electrons lay lowest in PBEsol, but had some of its charge in a band. So the one that was kept, with no unpaired electrons, may be an excited state, and that charge more stable than it seems. That near the valence-band top, and at so high a charge, (+2/+1) may not lie in the gap at all, given the error of the correction for the cell's size.", "With the Fermi level at the valence-band top, the formation energy is 0.76 eV at a charge of +4. By these runs that charge is never stable, and in a larger cell the defect may not keep it.", "With the Fermi level less than 0.31 eV above the valence-band top its energy is below zero, so it would form until it had pushed the Fermi level back.", "At a charge of −1, where it isn't stable, the last carriers may be the band's own, which only so small a cell holds near the defect. The level (+2/+1) lies inside r²SCAN's own valence band, and would leave the gap if it moved with that edge to HSE06's. Only the nearest neighbours are listed, so longer bonds may be left out."]}, "run_times": {"this_property": ["Our DFT code, r²SCAN single point (10 atoms, 49 k-points): 5 s on 4 vCPUs (AMD EPYC 9R45).", "Our DFT code, HSE06 single point (10 atoms, 49 k-points): 45 s on 16 vCPUs (AMD EPYC).", "Our DFT code, r²SCAN single point with band energies (10 atoms, 100 k-points, bands at 4 k-points): 14 s on 4 vCPUs (Intel Xeon 6975P-C).", "Our DFT code, r²SCAN DFPT Γ-point phonons, permittivity and Born charges with their ground state (10 atoms, 100 k-points, further k-points of its own for the field's response): 55 s on 16 vCPUs (AMD EPYC).", "pydefect, finite-size charge corrections, 39 runs: 2 to 3 s each on 4 vCPUs, summing to 90 s.", "Its runs, timed or not, include those on the perfect crystal, and any on an element, but not those behind its hull of competing phases."]}}